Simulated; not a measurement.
{"formula": "C16H15NOS", "space_group": "P1", "property": "refractive index and optical absorption", "method": {"name": "r²SCAN+rVV10 by independent particles, moved to HSE06's gap, without excitons, local fields, phonons or spin–orbit coupling", "program": "dft", "known_error": "In our tests on three crystals of molecules or rare-gas atoms the refractive index was 6 to 9% too high, partly because their relaxed cells are denser than the measured ones."}, "notes": ["Local fields, which are strong in a molecule or a molecular ion, would lower the index most along its bonds, and can halve the birefringence, though they hardly changed a carbonate's.", "The onsets rest on HSE06's gap, which is too narrow in such crystals, and leave out excitons, which lower a real edge and so take back much of that error, or reverse it. In our two tests, that gap lay 0.3 and 0.4 eV above the measured edge of absorption.", "Coordinates of k are in the reciprocal axes of the conventional cell.", "The remaining notes are on the crystal's structure and ground state.", "In a crystal of molecules, the gap in r²SCAN+rVV10 was typically 35 to 45% narrower than by G₀W₀ in our tests."], "structure": {"cell": {"a": 6.088, "b": 6.659, "c": 8.44, "alpha": 103, "beta": 94.94, "gamma": 109.94}, "sites": [["C", "1a", 0, 0, 0], ["C", "1a", 0.0222, 0.5587, 0.3701], ["C", "1a", 0.1121, 0.7506, 0.1091], ["C", "1a", 0.1406, 0.8754, 0.9877], ["C", "1a", 0.1866, 0.5207, 0.2728], ["C", "1a", 0.2305, 0.6132, 0.1421], ["C", "1a", 0.283, 0.2179, 0.6227], ["C", "1a", 0.2935, 0.859, 0.869], ["C", "1a", 0.3895, -0.0017, 0.7779], ["C", "1a", 0.454, 0.1849, 0.5026], ["C", "1a", 0.5509, 0.9526, 0.6663], ["C", "1a", 0.6041, 0.3829, 0.8556], ["C", "1a", 0.6578, 0.147, 0.5963], ["C", "1a", 0.7853, 0.3547, 0.7424], ["C", "1a", 0.8983, 0.6898, 0.3387], ["C", "1a", 0.9469, 0.7862, 0.2088], ["H", "1a", 0.1067, 0.0885, 0.578], ["H", "1a", 0.2801, 0.4168, 0.2998], ["H", "1a", 0.2679, 0.3795, 0.6355], ["H", "1a", 0.3445, 0.7152, 0.8508], ["H", "1a", 0.357, 0.5808, 0.0673], ["H", "1a", 0.3618, 0.0447, 0.3945], ["H", "1a", 0.5311, 0.3327, 0.4595], ["H", "1a", 0.5882, 0.5435, 0.8649], ["H", "1a", 0.6595, 0.3755, 0.9801], ["H", "1a", 0.7781, 0.1133, 0.5149], ["H", "1a", 0.7726, 0.7197, 0.4158], ["H", "1a", 0.851, 0.4995, 0.6945], ["H", "1a", 0.9392, 0.3423, 0.8103], ["H", "1a", 0.9916, 0.4844, 0.4718], ["H", "1a", 0.9894, 0.1082, 0.9244], ["O", "1a", 0.5947, 0.7826, 0.6358], ["N", "1a", 0.3653, 0.2082, 0.7899], ["S", "1a", 0.8294, 0.9678, 0.1502]], "relaxed_in": "r²SCAN+rVV10", "starting_structure": "a measured one from the Crystallography Open Database"}, "values": {"refractive_index_at_long_wavelengths": 1.87, "electronic_permittivity": 3.51, "refractive_index_at_589_nm": 1.97, "refractive_index_at_589_nm_by_polarisation": {"at 63° from c": 1.61, "at 22° from b": 2.0, "at 40° from c": 2.25}, "birefringence_at_long_wavelengths": 0.483, "birefringence_at_589_nm": 0.643, "abbe_number": 9.5, "onset_of_direct_absorption_at_1_per_μm_eV": 3.06, "onset_above_band_gap_eV": 0.2, "onset_of_direct_absorption_at_10_per_μm_eV": 3.31, "direct_absorption_at_589_nm_per_μm": 0, "efficiency_of_an_ideal_solar_cell_0.5_μm_thick_by_direct_absorption_percent": 3.4}, "ground_state": {"method": "r²SCAN+rVV10", "program": "dft", "energy_above_hull_meV_per_atom": 196, "magnetic_order": "none"}, "notes_on_the_results": {"notes": ["Every transition is moved up by 0.88 eV, which makes the least direct gap 3.04 eV, as in HSE06. The band gap in HSE06 is 2.86 eV, and without phonons nothing is absorbed between the two.", "The transition across r²SCAN+rVV10's least direct gap, at the zone-boundary point k = (0.5, −0.5, 0), is weak: its Kane energy 2|p|²/m is 0.01 eV, as a mean over polarisations. The first transition at that point whose mean Kane energy is 1 eV or more lies 1.70 eV higher.", "Some polarisation reaches 1 per μm at 3.05 eV, and at 3.42 eV all of them do, a spread of 0.37 eV. The first polarisation lies at 36° from a and the last at 62° from a, 84° apart.", "Up to 10 eV, the mean ε₂, smoothed by 0.1 eV, has peaks of 4.8 at 3.5 eV, 2.4 at 4.7 eV, 3.4 at 5.4 eV and 1.6 at 8.9 eV.", "Sunlight (AM1.5G) offers 2.7 mA/cm² above the band gap of 2.86 eV, of which a film 500 nm thick on a mirror, with no reflection at its front, absorbs 1.5 by direct transitions. With only the radiative loss of a perfect absorber with that gap, a film's efficiency would be 3.4%."]}, "run_times": {"this_property": ["HSE06 single point with band energies (34 atoms, 48 k-points, bands at 4 k-points): 35 s on 16 vCPUs (AMD EPYC).", "r²SCAN+rVV10 single point with independent-particle optics (34 atoms, 60 k-points, 127 bands, k·p interpolation between the k-points): 29 s on 16 vCPUs (AMD EPYC).", "r²SCAN+rVV10 single point with independent-particle optics (34 atoms, 60 k-points, 1 k-point for the optics, 44 empty bands): 25 s on 16 vCPUs (AMD EPYC).", "Together these used 24 vCPU-minutes."]}}